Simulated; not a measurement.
{"series": "V on Zn's site in different crystals, at a charge of +3, as a scatterer of heat", "what_changes": "the host, in order of its own conductivity", "about": "These values are gathered from the members' own records, and the series may have further members that aren't given here. A pair of members is compared in the methods that have both. The methods disagree on it if two put it in opposite orders, each by more than any stated margin, and it's otherwise too close to tell if one is within that margin. Signs are counted likewise. A percentage is null where the mean size is within the margin. Agreement between methods doesn't show that they're right.", "quantities": [{"quantity": "the thermal resistivity that 1e20 defects per cm³ add at 300 K, in m K/kW", "methods_and_checks": ["Each value is from VASP's force constants in that method, our T-matrix for one defect, and phono3py's Boltzmann equation, with our own sum over the three lowest branches. HSE06 and PBEsol take part of their force constants from r²SCAN, so the three aren't independent. Scattering by free carriers is left out, and for dopants that give them the measured added resistivity is typically four times r²SCAN's. For other impurities r²SCAN's is typically off by a factor of 1.6, either way. Both missed our pass mark of 1.5. Defects nearly always lower the conductivity, so the tally of signs says little here."], "members": [{"member": "ordered InGaZnO4", "r²SCAN": 16.9, "HSE06": 16.3, "PBEsol": 15.2}, {"member": "ZnO", "r²SCAN": 20.0, "HSE06": 19.8, "PBEsol": 20.2}], "agreement": {"all methods": {"on_each_member's_sign": {"agree": 2, "disagree": 0}, "on_each_pair's_order": {"agree": 1, "disagree": 0}}, "HSE06 against r²SCAN": {"on_each_member's_sign": {"agree": 2, "disagree": 0}, "on_each_pair's_order": {"agree": 1, "disagree": 0}, "mean_difference": -0.4, "mean_absolute_difference_as_percent_of_the_mean_size": 2.2, "mean_absolute_difference_in_changes_between_members_as_percent_of_their_mean_size": 12.9}, "PBEsol against r²SCAN": {"on_each_member's_sign": {"agree": 2, "disagree": 0}, "on_each_pair's_order": {"agree": 1, "disagree": 0}, "mean_difference": -0.75, "mean_absolute_difference_as_percent_of_the_mean_size": 5.1, "mean_absolute_difference_in_changes_between_members_as_percent_of_their_mean_size": 61.3}}}, {"quantity": "the fall in the conductivity, as a mean over directions, at 300 K with 1e20 defects per cm³, in per cent", "methods_and_checks": ["Each value is from VASP's force constants in that method, our T-matrix for one defect, and phono3py's Boltzmann equation, with our own sum over the three lowest branches. HSE06 and PBEsol take part of their force constants from r²SCAN, so the three aren't independent. Scattering by free carriers is left out, and for dopants that give them the measured added resistivity is typically four times r²SCAN's. For other impurities r²SCAN's is typically off by a factor of 1.6, either way. Both missed our pass mark of 1.5. Defects nearly always lower the conductivity, so the tally of signs says little here."], "members": [{"member": "ordered InGaZnO4", "r²SCAN": 29.4, "HSE06": 29.3, "PBEsol": 26.2}, {"member": "ZnO", "r²SCAN": 47.7, "HSE06": 50.5, "PBEsol": 47.1}], "agreement": {"margin": 1.0, "all methods": {"on_each_member's_sign": {"agree": 2, "disagree": 0}, "on_each_pair's_order": {"agree": 1, "disagree": 0}}, "HSE06 against r²SCAN": {"on_each_member's_sign": {"agree": 2, "disagree": 0}, "on_each_pair's_order": {"agree": 1, "disagree": 0}, "mean_difference": 1.35, "mean_absolute_difference_as_percent_of_the_mean_size": 3.8, "mean_absolute_difference_in_changes_between_members_as_percent_of_their_mean_size": 15.8}, "PBEsol against r²SCAN": {"on_each_member's_sign": {"agree": 2, "disagree": 0}, "on_each_pair's_order": {"agree": 1, "disagree": 0}, "mean_difference": -1.9, "mean_absolute_difference_as_percent_of_the_mean_size": 4.9, "mean_absolute_difference_in_changes_between_members_as_percent_of_their_mean_size": 14.2}}}, {"quantity": "the guest's mean stiffness against being moved alone, as a change in per cent from that of the atom that it replaces", "methods_and_checks": ["Each value is from VASP's force constants in that method, our T-matrix for one defect, and phono3py's Boltzmann equation, with our own sum over the three lowest branches. HSE06 and PBEsol take part of their force constants from r²SCAN, so the three aren't independent. Scattering by free carriers is left out, and for dopants that give them the measured added resistivity is typically four times r²SCAN's. For other impurities r²SCAN's is typically off by a factor of 1.6, either way. Both missed our pass mark of 1.5."], "members": [{"member": "ordered InGaZnO4", "r²SCAN": 309.0, "HSE06": 331.0, "PBEsol": 306.0}, {"member": "ZnO", "r²SCAN": 292.0, "HSE06": 322.0, "PBEsol": 292.0}], "agreement": {"margin": 2.0, "all methods": {"on_each_member's_sign": {"agree": 2, "disagree": 0}, "on_each_pair's_order": {"agree": 1, "disagree": 0}}, "HSE06 against r²SCAN": {"on_each_member's_sign": {"agree": 2, "disagree": 0}, "on_each_pair's_order": {"agree": 1, "disagree": 0}, "mean_difference": 26.0, "mean_absolute_difference_as_percent_of_the_mean_size": 8.7, "mean_absolute_difference_in_changes_between_members_as_percent_of_their_mean_size": 47.1}, "PBEsol against r²SCAN": {"on_each_member's_sign": {"agree": 2, "disagree": 0}, "on_each_pair's_order": {"agree": 1, "disagree": 0}, "mean_difference": -1.5, "mean_absolute_difference_as_percent_of_the_mean_size": 0.5, "mean_absolute_difference_in_changes_between_members_as_percent_of_their_mean_size": 17.6}}}]}